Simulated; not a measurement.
{"series": "Mn in place of Ni at the interfaces of NiSi2 (fluorite)", "what_changes": "the other material or the faces that meet", "about": "These values are gathered from the members' own records, and the series may have further members that aren't given here. A pair of members is compared in the methods that have both. The methods disagree on it if two put it in opposite orders, each by more than any stated margin, and it's otherwise too close to tell if one is within that margin. Signs are counted likewise. A percentage is null where the mean size is within the margin. Agreement between methods doesn't show that they're right.", "quantities": [{"quantity": "segregation energy, in eV: the guest's lowest form at the interface less its lowest in the bulk, so negative where it's bound", "methods_and_checks": ["r²SCAN relaxations, from a learned potential's search, with the other methods as single points on those structures, scaled to their own lattices. They're at 0 K, with one guest in a small periodic cell. A guest is kept to its named sort of site, in the bulk too, though it may prefer another. In our tests on 6 cases at interfaces, twice the area moved the lowest segregation energy by 0.04 eV on average (8% of the mean size, and at most 0.11 eV), and the change in the work of separation by 0.07 eV on average (8% of the mean size, and at most 0.18 eV). Harder searches on other potentials found a form over 0.05 eV lower, in the bulk or at the interface, in none of 20 random cases, and on the faces in 4 of 20. None of those tests had a compound wire or SiO2. Too few measurements could be compared to pass or fail our segregation energies at interfaces. Against the only one, a loosely measured enthalpy at Al's interface with Al₂O₃, r²SCAN bound the guest too weakly, by 57% of the measured size."], "members": [{"member": "coincidence interface of Si-terminated NiSi2(111) with Ti-terminated TiN(111)", "r²SCAN": 0.61, "PBEsol": 0.46, "RPBE": 0.29}, {"member": "coincidence interface of Si-terminated NiSi2(111) with O-terminated α-quartz SiO2(0001)", "note": "The clean interface already has Ni on a site of the crystal's Si (4.9 Å from the plane). Sites here are named by their atoms in the clean cell. So a guest or vacancy in such an atom's place is really on the other sublattice, and its binding includes that antisite's removal, while the other element in its place restores the crystal's order.", "r²SCAN": 0.62, "PBEsol": 0.43, "RPBE": 0.34}], "agreement": {"margin": 0.05, "PBEsol against r²SCAN": {"on_each_member's_sign": {"agree": 2, "disagree": 0}, "on_each_pair's_order": {"agree": 0, "disagree": 0, "too_close_to_tell": 1}, "mean_difference": -0.17, "mean_absolute_difference_as_percent_of_the_mean_size": 27.6, "mean_absolute_difference_in_changes_between_members_as_percent_of_their_mean_size": null}, "RPBE against r²SCAN": {"on_each_member's_sign": {"agree": 2, "disagree": 0}, "on_each_pair's_order": {"agree": 0, "disagree": 0, "too_close_to_tell": 1}, "mean_difference": -0.3, "mean_absolute_difference_as_percent_of_the_mean_size": 48.8, "mean_absolute_difference_in_changes_between_members_as_percent_of_their_mean_size": null}}}, {"quantity": "change in the ideal work of separation, in eV for each guest, when the interface is parted into two free faces, with the guest on the face of the wire", "methods_and_checks": ["r²SCAN relaxations, from a learned potential's search, with the other methods as single points on those structures, scaled to their own lattices. They're at 0 K, with one guest in a small periodic cell. A guest is kept to its named sort of site, in the bulk too, though it may prefer another. In our tests on 6 cases at interfaces, twice the area moved the lowest segregation energy by 0.04 eV on average (8% of the mean size, and at most 0.11 eV), and the change in the work of separation by 0.07 eV on average (8% of the mean size, and at most 0.18 eV). Harder searches on other potentials found a form over 0.05 eV lower, in the bulk or at the interface, in none of 20 random cases, and on the faces in 4 of 20. None of those tests had a compound wire or SiO2. This sort missed its lab check, of the sign of a guest's effect on adhesion. With the guest in the lowest form that counted on either face, r²SCAN (in some cases r²SCAN+rVV10) had the right sign in 12 of 13 cases where it lowers a measured adhesion, and in 6 of 11 where it raises one (3 of 11 before we found values on oxides' faces unsound, and stopped counting them). With the guest kept on the wire's face those were 9 of 13 and 9 of 11. Most of the measurements are loose, and a bare face can be far more reactive than a real one."], "members": [{"member": "coincidence interface of Si-terminated NiSi2(111) with Ti-terminated TiN(111)", "r²SCAN": 0.05, "PBEsol": 0.05, "RPBE": 0.08}, {"member": "coincidence interface of Si-terminated NiSi2(111) with O-terminated α-quartz SiO2(0001)", "note": "The clean NiSi2 parts more easily within itself, so this isn't where the joint would break, and its own atoms may also gain by staying on the other face. The bare oxygen-rich face is far more reactive than a real one, and the lowest way of pairing its oxygens wasn't searched for. The clean interface already has Ni on a site of the crystal's Si (4.9 Å from the plane). Sites here are named by their atoms in the clean cell. So a guest or vacancy in such an atom's place is really on the other sublattice, and its binding includes that antisite's removal, while the other element in its place restores the crystal's order.", "r²SCAN": -0.69, "PBEsol": 0.53, "RPBE": -0.02}], "agreement": {"margin": 0.05, "PBEsol against r²SCAN": {"on_each_member's_sign": {"agree": 0, "disagree": 1, "too_close_to_tell": 1}, "on_each_pair's_order": {"agree": 0, "disagree": 1}, "mean_difference": 0.61, "mean_absolute_difference_as_percent_of_the_mean_size": 164.9, "mean_absolute_difference_in_changes_between_members_as_percent_of_their_mean_size": 164.9}, "RPBE against r²SCAN": {"on_each_member's_sign": {"agree": 0, "disagree": 0, "too_close_to_tell": 2}, "on_each_pair's_order": {"agree": 1, "disagree": 0}, "mean_difference": 0.35, "mean_absolute_difference_as_percent_of_the_mean_size": 94.6, "mean_absolute_difference_in_changes_between_members_as_percent_of_their_mean_size": 86.5}}}]}